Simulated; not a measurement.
{"formula": "C14H14CoN8O2", "space_group": "P2_1/c", "property": "band gap", "method": {"name": "HSE06, without phonons or spin–orbit coupling", "program": "dft", "known_error": "In our tests on 44 magnetic insulators of 3d metals, HSE06 missed the measured gap, mostly an edge of absorption, by 0.7 eV on average, and was usually too wide."}, "notes": ["Excitations within a partly filled d shell can absorb light far below this gap.", "Coordinates of k are in the reciprocal axes of the conventional cell.", "The remaining notes are on the crystal's structure and ground state.", "r²SCAN makes azides too stable beside N₂. So an azide can seem stable though the real one would release energy by giving off N₂.", "r²SCAN+rVV10 can choose the wrong magnetic order, or give one to a crystal that really has none."], "structure": {"cell": {"a": 11.478, "b": 8.32, "c": 7.804, "beta": 94.16}, "sites": [["Co", "2a", 0, 0, 0], ["C", "4e", 0.1237, 0.1761, 0.5202], ["C", "4e", 0.2035, 0.0583, 0.4837], ["C", "4e", 0.2436, 0.1242, 0.9321], ["C", "4e", 0.3069, 0.1028, 0.4143], ["C", "4e", 0.328, 0.2336, 0.8914], ["C", "4e", 0.3732, 0.6921, 0.909], ["C", "4e", 0.3929, 0.52, 0.8626], ["O", "4e", 0.4757, 0.021, 0.2831], ["N", "4e", 0.0552, 0.6008, 0.2771], ["N", "4e", 0.0813, 0.7223, 0.215], ["N", "4e", 0.1107, 0.661, 0.6445], ["N", "4e", 0.1412, 0.1677, 0.9915], ["H", "4e", 0.0423, 0.1434, 0.5729], ["H", "4e", 0.1831, 0.5664, 0.0057], ["H", "4e", 0.2561, -0.0037, 0.915], ["H", "4e", 0.2906, 0.7325, 0.8443], ["H", "4e", 0.3651, 0.7044, 0.047], ["H", "4e", 0.4078, 0.1917, 0.84], ["H", "4e", 0.4442, 0.7333, 0.3692]], "relaxed_in": "r²SCAN+rVV10", "starting_structure": "a measured one from the Crystallography Open Database"}, "values": {"band_gap_eV": 2.65, "gap_type": "direct", "valence_top_at": "zone-boundary point k = (0.5, 0, 0)", "conduction_bottom_at": "zone-boundary point k = (0.5, 0, 0)", "least_direct_gap_eV": 2.65}, "ground_state": {"method": "r²SCAN+rVV10", "program": "dft", "energy_above_hull_meV_per_atom": 288, "band_gap_eV": 1.14, "magnetic_order": "antiferromagnetic"}, "notes_on_the_results": {"notes": ["The valence bands are as high at Γ, to within 0.01 eV."]}, "run_times": {"this_property": ["HSE06 single point with band energies (78 atoms, 12 k-points, bands at 7 k-points, spin-polarised): 2.0 min on 32 vCPUs (AMD EPYC)."]}}